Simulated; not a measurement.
{"formula": "AuAlSe2", "space_group": "Ibam", "property": "point defect", "of": {"defect": "Si on Al's site"}, "method": {"name": "HSE06 supercell at one k-point, with the atoms held where r²SCAN+rVV10 left them after a search in PBEsol, and corrected for its size", "program": "VASP 6.6.1, with our DFT code for the band gap and the permittivities, and pydefect 0.10.1 for the correction"}, "notes": ["Charges from +1 to −1 were calculated, in a supercell of 48 atoms whose images lie 11.3 Å apart. There, at one mean-value k-point, away from Γ, VASP relaxed ten defect structures with PBEsol, and then, with r²SCAN+rVV10, the best at each charge that the defect held. A relaxation stops, often at its first step in the second functional, once it is predicted to gain under 4 meV more in the first or 8 meV in the second, and that gain is counted. One that runs out of steps may have up to 50 meV left. The size correction (after Kumagai and Oba) uses a static permittivity of 5.9 to 9.5 by axis.", "Only the nearest neighbours are listed, so longer bonds may be left out.", "The remaining notes are on the crystal's structure and ground state.", "The gap in r²SCAN+rVV10 is typically 20 to 30% too narrow, by our tests.", "With spin–orbit coupling a gap in r²SCAN+rVV10 is usually too narrow, so it needn't be nearer the real one than the gap without."], "caution": "The crystal's structure or ground state is in some doubt; see the notes after the results.", "structure": {"cell": {"a": 6.598, "b": 9.407, "c": 6.189}, "sites": [["Au", "4c", 0, 0, 0], ["Al", "4b", 0.5, 0, 0.25], ["Se", "8j", 0.1911, 0.3551, 0]], "relaxed_in": "r²SCAN+rVV10", "starting_structure": "a guess, made by putting other elements into another crystal's structure, and relaxing or resizing it with learned potentials"}, "values": {"host_band_gap_eV": 2.03, "stable_charges": [1, -1], "further_charges_may_be_stable": true, "transition_levels": [{"charges": "+1/-1", "above_valence_band_eV": 1.34, "below_conduction_band_eV": 0.7}]}, "ground_state": {"method": "r²SCAN+rVV10", "program": "our DFT code", "energy_above_hull_meV_per_atom": 1, "magnetic_order": "none"}, "notes_on_the_results": {"notes": ["VASP then ran HSE06 on three of the defect's structures and on the perfect cell, with the atoms held. Those are the states that were stable in r²SCAN or might become so, and the hybrid hasn't tested any other charge. The valence-band top is the perfect cell's highest level, moved by r²SCAN's step from its k-point to the true top, and the gap of 2.0 eV is HSE06's by our DFT code. These values leave out spin–orbit coupling, which narrows the ground state's gap by 0.13 eV.", "As the Fermi level rises through the gap, the defect's charge goes from +1 to −1. (+1/−1) lies 1.34 eV above the valence-band top and 0.70 eV below the conduction-band bottom. It takes more than one electron at once, but there the charge 0 lies 0.02 eV higher, so near that a negative U isn't shown.", "Counting from the valence-band top, the study from r²SCAN+rVV10's energies, in the same gap, has (+1/0) at 1.20 eV; (0/−1) at 1.27 eV.", "At a charge of +1, it has 4 Se at 2.32 Å, where Al had 4 Se at 2.42 Å. At a charge of −1, it has 4 Se at 2.52 to 2.75 Å and 1 Al at 3.07 Å, where Al had 4 Se at 2.42 Å and 1 Al at 3.09 Å, and lies 0.6 Å off the site.", "The remaining notes are on the crystal's structure and ground state.", "Only estimates put some other structures of this formula higher, so one may still be lower. They rest partly on a stored DFT result in our DFT code's r²SCAN+D4, shifted by a fit to the scale of our DFT code's r²SCAN+rVV10, and partly on a structure that a learned potential relaxed, and DFT didn't."], "on_the_method": {"known_error": "Twenty donors' levels were 0.13 eV from measured ones on average, but the eight deeper than 0.1 eV were 0.3 off and the worst 1.2."}}, "run_times": {"this_property": ["Our DFT code, r²SCAN single point, 2 runs (8 atoms): 5 s (48 k-points) and 9 s (192 k-points) on 4 vCPUs (AMD EPYC).", "Our DFT code, r²SCAN single point with band energies, 5 runs (8 atoms, 48 k-points): from 5 s (bands at 7 k-points) to 16 s (bands at 76 k-points) on 4 vCPUs (AMD EPYC), summing to 38 s.", "Our DFT code, HSE06 single point with band energies (8 atoms, 48 k-points, bands at 2 k-points): 20 s on 16 vCPUs (AMD EPYC).", "Our DFT code, r²SCAN single point with band energies (8 atoms, 5×5×5 k-mesh, bands at 4 k-points): 9 s on 4 vCPUs (Intel Xeon).", "Our DFT code, r²SCAN DFPT Γ-point phonons, permittivity and Born charges with their ground state (8 atoms, 72 k-points, further k-points of its own for the field's response): 40 s on 16 vCPUs (Intel Xeon).", "pydefect, finite-size charge corrections, 11 runs: 2 to 4 s each on 4 vCPUs (Intel Xeon), summing to 34 s.", "Its runs, timed or not, include those on the perfect crystal, and the semilocal search for the defect's structures."]}}